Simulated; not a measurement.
{"formula": "Sr3Pd3Al", "space_group": "C2/m", "property": "orbital make-up of the electronic states", "method": {"name": "r²SCAN, with Löwdin's projections of the states", "program": "our DFT code", "known_error": "In our tests on 61 crystals, our DFT code and VASP agreed within 0.05 eV on a centre and 1 point on a share nine times in ten, but another choice of orbitals often changes a share by 10 to 60% of itself, and typically moves a centre by 0.1 eV, or by 0.3 for an early metal's d and 0.7 for a metal's p."}, "notes": ["Our DFT code projects the states on free atoms' orbitals, made orthogonal by Löwdin's method, and our own script averages over energy, so counts and shares are approximate.", "A shell's centre is the mean energy of the middle 80% of its filled states, over all its element's atoms, and its marks are the means around their 10% and 90% points. Its count includes its share of the bonds, so a formally empty shell has one too.", "Energies are from the Fermi level, and states are counted down to −12 eV, or −17 for Al 3p. A shell may have gaps between its marks, so its centre is a mean and needn't be a level. Weight in a distant band can pull a mark far out, and the centre too.", "Densities of states are of both spins, and are converged to about 5%, except beside narrow peaks and in dips. Those at the Fermi level are averaged over about 0.1 eV, so beside a steep edge they take in its tail.", "The rest of the states lies in shells that aren't named, such as most elements' outer s, or in no orbital, as between the atoms. Most metals' empty p shells aren't projected on, so their neighbours' counts and shares take in part of that weight.", "The empty d shell of Sr is projected on for the shares, and not for the counts.", "The d shell of Sr is wide enough to take in part of the neighbours' states, so its weight at the Fermi level can be too high."], "structure": {"cell": {"a": 11.706, "b": 4.388, "c": 15.114, "beta": 111.63}, "sites": [["Sr", "4i", 0.0166, 0, 0.3785], ["Sr", "4i", 0.1004, 0, 0.9237], ["Sr", "4i", 0.2417, 0, 0.23], ["Pd", "4i", 0.36, 0, 0.4594], ["Pd", "4i", 0.3926, 0, 0.9206], ["Pd", "4i", 0.4315, 0, 0.7497], ["Al", "4i", 0.2601, 0, 0.5842]], "relaxed_in": "r²SCAN", "starting_structure": "a calculated one from the Alexandria database"}, "values": {"filled_shells": {"Pd 4d": {"electrons_per_atom": 9.6, "centre_eV": -2.93, "lower_mark_eV": -3.8, "upper_mark_eV": -1.9}, "Al 3p": {"electrons_per_atom": 2.3, "centre_eV": -2.65, "lower_mark_eV": -4.7, "upper_mark_eV": -0.3}}, "states_at_the_fermi_level_per_eV_per_atom": 0.46, "mean_states_per_eV_per_atom_in_ranges_from_the_fermi_level": {"−1.5 to 0 eV": 0.41, "−0.3 to 0 eV": 0.35, "0 to 0.3 eV": 0.43, "0 to 1.5 eV": 0.58}, "shares_at_the_fermi_level_percent": {"Sr 4d": 36, "Al 3p": 21, "Pd 4d": 14, "the rest": 28}, "states_at_the_fermi_level_per_eV_per_atom_of_its_element": {"Sr 4d": 0.39, "Pd 4d": 0.15, "Al 3p": 0.69}}, "ground_state": {"method": "r²SCAN", "program": "our DFT code", "energy_above_hull_meV_per_atom": 28, "magnetic_order": "none"}, "notes_on_the_results": {"notes": ["Within 1.5 eV of the Fermi level the density of states, per eV and atom and averaged over about 0.1 eV, is highest (0.76) at the upper end of that range. Within 1.5 eV of the Fermi level it is lowest (0.31) at −0.20 eV."]}, "run_times": {"this_property": ["Our DFT code, r²SCAN single point with density of states, 2 runs (14 atoms, 9×9×9 k-mesh, 16×16×16 k-mesh for the density of states): 4.1 to 4.7 min each on 16 vCPUs (AMD EPYC).", "Of these, the runs added for the analysis of the shells (methods run: r²SCAN) used 65 vCPU-minutes.", "Of these, the runs added for the analysis of the Fermi level (methods run: r²SCAN) used 74 vCPU-minutes.", "A calculation may also rest on runs that weren't added for it."]}}